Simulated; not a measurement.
{"formula": "MgCN2", "space_group": "R-3m", "property": "point defect", "of": {"defect": "Cu on Mg's site"}, "method": {"name": "HSE06 supercell at one k-point, with the atoms held where r²SCAN left them after a search in PBEsol, and corrected for its size", "program": "VASP 6.6.1, with our DFT code for the band gap and the permittivities, and pydefect 0.10.1 for the correction", "known_error": "Only two deep acceptors' levels were checked, which were 0.06 and 0.13 eV deeper than measured."}, "notes": ["Charges from +3 to −3 were calculated, in a supercell of 60 atoms whose images lie 9.5 Å apart. There, at one mean-value k-point, away from Γ, VASP relaxed 19 defect structures with PBEsol, and then, with r²SCAN, the best at each charge that the defect held. A relaxation stops, often at its first step in the second functional, once it is predicted to gain under 4 meV more in the first or 8 meV in the second, and that gain is counted. One that runs out of steps may have up to 50 meV left. The size correction (after Kumagai and Oba) uses a static permittivity of 6.1 to 12.1 by axis.", "Each charge's spin was chosen in PBEsol, at a k-point that splits degenerate levels, so a higher one may be the true one. Only the nearest neighbours are listed, so longer bonds may be left out.", "The remaining notes are on the crystal's structure and ground state.", "The gap in r²SCAN is typically 20 to 30% too narrow, by our tests."], "caution": "Some of these results are doubtful; see the notes after them.", "structure": {"cell": {"a": 3.264, "c": 14.125}, "sites": [["Mg", "3a", 0, 0, 0], ["C", "3b", 0, 0, 0.5], ["N", "6c", 0, 0, 0.4134]], "relaxed_in": "r²SCAN", "starting_structure": "a calculated one from the Materials Project"}, "values": {"host_band_gap_eV": 5.08, "stable_charges": [1, 0, -1, -3], "transition_levels": [{"charges": "+1/0", "above_valence_band_eV": 0.17, "below_conduction_band_eV": 4.91}, {"charges": "0/-1", "above_valence_band_eV": 2.26, "below_conduction_band_eV": 2.82}, {"charges": "-1/-3", "above_valence_band_eV": 4.57, "below_conduction_band_eV": 0.52}]}, "ground_state": {"method": "r²SCAN", "program": "our DFT code", "energy_above_hull_meV_per_atom": 0, "magnetic_order": "none"}, "notes_on_the_results": {"notes": ["VASP then ran HSE06 on five of the defect's structures and on the perfect cell, with the atoms held. Those are the states that were stable in r²SCAN or might become so, and the hybrid hasn't tested any other charge. The valence-band top is the perfect cell's highest level, moved by r²SCAN's step from its k-point to the true top, and the gap of 5.1 eV is HSE06's by our DFT code.", "As the Fermi level rises through the gap, the defect's charge goes from +1 to 0, then −1, then −3. (+1/0) lies 0.17 eV above the valence-band top and 4.91 eV below the conduction-band bottom. (0/−1) lies 2.26 eV above the valence-band top and 2.82 eV below the conduction-band bottom. (−1/−3) lies 4.57 eV above the valence-band top and 0.52 eV below the conduction-band bottom. It takes more than one electron at once (negative U), and there the charge −2 lies 1.79 eV higher.", "Counting from the valence-band top, the study from r²SCAN's energies, in the same gap, has (+1/0) at 0.72 eV; (0/−1) at 2.28 eV; (−1/−3) at 4.59 eV.", "At a charge of −1, it has 6 N at 2.24 to 2.31 Å, where Mg had 6 N at 2.20 Å. At a charge of 0, with one unpaired electron and 72% of the atoms' spin on one Cu, it has 6 N at 2.09 to 2.40 Å, where Mg had 6 N at 2.20 Å. At a charge of −3, it has 2 N at 1.84 to 1.94 Å, where Mg had 6 N at 2.20 Å, and lies 1.1 Å off the site, and 2 C atoms have moved 0.7 to 0.8 Å off their sites. At a charge of +1, with two unpaired electrons and 42% of the atoms' spin on one Cu, it has 6 N at 2.12 Å, where Mg had 6 N at 2.20 Å.", "At a charge of −3, HSE06 leaves a force of 0.8 eV/Å, net of any in the perfect cell, on an atom, so that state might gain up to some tenths of an eV by relaxing.", "Where Cu has a partly filled d or f shell, its levels are less sure, since its structures and spins are r²SCAN's, and a hybrid too can misplace such a shell. Not every starting structure settled in the search for a distortion that traps a hole at a charge of −3, so a lower state at a charge of −2 may have been missed.", "In the study in r²SCAN, the last electron at a charge of −3 is bound hardly more deeply, if at all, than one that traps itself in the perfect crystal, which gains 0.82 eV with its self-interaction avoided. So it may belong or pass to the host, and that charge may not be stable. HSE06 often makes so wide a gap too narrow, by a few tenths of an eV or, in the widest, by over 2 eV, so levels may lie further from one edge or both than is given, and one just inside the true gap may be missed.", "The remaining notes are on the crystal's structure and ground state.", "Learned potentials relaxed some other structures of this formula and put them higher, and DFT didn't calculate them, so one may still be lower."]}, "run_times": {"this_property": ["Our DFT code, r²SCAN single point (4 atoms, 196 k-points): 2 s on 4 vCPUs (AMD EPYC).", "Our DFT code, HSE06 single point with band energies (4 atoms, 108 k-points, bands at 3 k-points): 5 s on 16 vCPUs (AMD EPYC).", "Our DFT code, r²SCAN single point with band energies (4 atoms, 392 k-points, bands at 4 k-points): 2 s on 4 vCPUs (AMD EPYC).", "Our DFT code, r²SCAN DFPT Γ-point phonons, permittivity and Born charges with their ground state (4 atoms, 196 k-points, 196-point k-mesh for the density and further k-points of its own for the field's response): 5 s on 4 vCPUs (AMD EPYC).", "pydefect, finite-size charge corrections, 33 runs: 1 to 5 s each on 4 vCPUs (AMD EPYC), summing to 75 s.", "Its runs, timed or not, include those on the perfect crystal, and the semilocal search for the defect's structures."]}}